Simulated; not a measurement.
{"formula": "ThFe2SiC", "space_group": "Cmcm", "property": "orbital make-up of the electronic states", "method": {"name": "r²SCAN, with Löwdin's projections of the states", "program": "our DFT code", "known_error": "In our tests on 61 crystals, our DFT code and VASP agreed within 0.05 eV on a centre and 1 point on a share nine times in ten, but another choice of orbitals often changes a share by 10 to 60% of itself, and typically moves a centre by 0.1 eV, or by 0.3 for an early metal's d and 0.7 for a metal's p."}, "notes": ["Our DFT code projects the states on free atoms' orbitals, made orthogonal by Löwdin's method, and our own script averages over energy, so counts and shares are approximate.", "A shell's centre is the mean energy of the middle 80% of its filled states, over all its element's atoms, and its marks are the means around their 10% and 90% points. Its count includes its share of the bonds, so a formally empty shell has one too.", "Energies are from the Fermi level, and states are counted down to −12 eV, or −17 for Th 6d, Si 3p and C 2p. A shell may have gaps between its marks, so its centre is a mean and needn't be a level. Weight in a distant band can pull a mark far out, and the centre too.", "Densities of states are of both spins, and are converged to about 5%, except beside narrow peaks and in dips. Those at the Fermi level are averaged over about 0.1 eV, so beside a steep edge they take in its tail.", "The rest of the states lies in shells that aren't named, such as most elements' outer s, or in no orbital, as between the atoms. Most metals' empty p shells aren't projected on, so their neighbours' counts and shares take in part of that weight.", "The d shell of Th is wide enough to take in part of the neighbours' states, so its weight in the filled states and at the Fermi level can be too high.", "The f shell of Th is empty in the free atom, so its count is mixed in from other states, and its weight in the filled states and at the Fermi level depends much on the projection.", "These states are calculated without spin–orbit coupling, which would split Th 5f and Th 6d.", "The remaining notes are on the crystal's structure and ground state.", "r²SCAN can give a metal moments that are too large, or that the real one lacks, and can choose the wrong order."], "structure": {"cell": {"a": 3.766, "b": 10.986, "c": 7.194}, "sites": [["Th", "4c", 0, 0.4533, 0.25], ["Fe", "8f", 0, 0.1679, 0.0557], ["Si", "4c", 0, 0.7306, 0.25], ["C", "4a", 0, 0, 0]], "relaxed_in": "r²SCAN", "starting_structure": "a calculated one from the Materials Project"}, "values": {"filled_shells": {"Th 6d": {"electrons_per_atom": 2.7, "centre_eV": null, "lower_mark_eV": null, "upper_mark_eV": -1.0}, "Th 5f": {"electrons_per_atom": 0.6, "centre_eV": -2.23, "lower_mark_eV": -6.5, "upper_mark_eV": -0.5}, "Fe 3d": {"electrons_per_atom": 6.7, "centre_eV": -2.91, "lower_mark_eV": -4.7, "upper_mark_eV": -0.9}, "Si 3p": {"electrons_per_atom": 3.1, "centre_eV": -3.35, "lower_mark_eV": -5.5, "upper_mark_eV": -1.0}, "C 2p": {"electrons_per_atom": 3.2, "centre_eV": -3.34, "lower_mark_eV": -5.2, "upper_mark_eV": -1.2}}, "states_at_the_fermi_level_per_eV_per_atom": 0.14, "mean_states_per_eV_per_atom_in_ranges_from_the_fermi_level": {"−1.5 to 0 eV": 0.68, "−0.3 to 0 eV": 0.2, "0 to 0.3 eV": 0.43, "0 to 1.5 eV": 0.79}, "shares_at_the_fermi_level_percent": {"Fe 3d": 58, "Th 6d": 15, "Th 5f": 8, "C 2p": 7, "Si 3p": 6, "the rest": 6}, "states_at_the_fermi_level_per_eV_per_atom_of_its_element": {"Th 6d": 0.11, "Th 5f": 0.053, "Fe 3d": 0.2, "Si 3p": 0.039, "C 2p": 0.05}}, "ground_state": {"method": "r²SCAN", "program": "our DFT code", "energy_above_hull_meV_per_atom": 0, "magnetic_order": "antiferromagnetic"}, "notes_on_the_results": {"notes": ["Part of Th 6d lies far down, among the s bands, which pull its lower mark down to −9.6 eV, and can pull its centre too, which comes out at −3.61 eV, so neither is given as a value.", "Within 1.5 eV of the Fermi level the density of states, per eV and atom and averaged over about 0.1 eV, is highest (1.24) at +1.10 eV. Within 1.5 eV of the Fermi level it is lowest (0.12) at −0.05 eV."]}, "run_times": {"this_property": ["Our DFT code, r²SCAN single point with density of states (20 atoms, 200 k-points, 918-point k-mesh for the density of states, spin-polarised): 2.2 min on 16 vCPUs (AMD EPYC)."]}}